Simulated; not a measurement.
{"formula": "GaSnO2", "space_group": "R-3m", "property": "Mössbauer parameters", "of": {"nucleus": "119Sn"}, "method": {"name": "r²SCAN", "program": "dft", "known_error": "In our tests its isomer shifts missed 27 measured ones by 0.12 mm/s on average, and its splittings were typically a quarter off, and too large for tin(II)."}, "notes": ["The parameters are for atoms at rest. Velocities are for the γ ray of 23.87 keV. The splitting has the sign of eQVzz, for the excited level's tabulated quadrupole moment Q of −132 mb (Stone, IAEA, INDC(NDS)-0833, 2021).", "The isomer shift is against CaSnO₃ or SnO₂, from the density at the nucleus by a straight line that is fitted to the measured shifts of 27 sites. How well it ranks similar crystals hasn't been tested.", "Spin–orbit coupling is left out, which can move the gradients at and beside Sn. In our tests it moved some heavy elements' by next to nothing, and Bi's in Bi₂Se₃ by over half."], "values": {"sites": {"Sn": {"isomer_shift_mm_per_s": 2.7, "quadrupole_splitting_mm_per_s": -1.57, "Vzz_1e21_V_per_m2": 18.9, "asymmetry": 0, "Vzz_axis": "along c (towards a neighbouring O)"}}}, "structure": {"cell": {"a": 3.046, "c": 19.797}, "sites": [["Ga", "3a", 0, 0, 0], ["Sn", "3b", 0, 0, 0.5], ["O", "6c", 0, 0, 0.3836]], "relaxed_in": "r²SCAN", "starting_structure": "a calculated one from the Alexandria database"}, "ground_state": {"method": "r²SCAN", "program": "dft", "energy_above_hull_meV_per_atom": 131, "magnetic_order": "none"}, "notes_on_the_results": {"notes": ["By Löwdin's projections, Sn's valence shell holds 1.48 s and 1.99 p electrons, of which the p orbital along the axis of Vzz holds 0.44 electrons, and the two across it 0.77 each on average. These counts move charge from anions to cations, so they compare only between sites with like neighbours, and to about 0.03 electron. In our tests such counts followed large changes of a gradient, but not always those of about 10%. In a few test crystals an s electron was worth about +3.6 mm/s of shift, and a p electron −0.4."]}, "run_times": {"this_property": ["r²SCAN single point with electric field gradients, 2 runs (4 atoms): 12 s (10,584 k-points) and 21 s (21,600 k-points) on 16 vCPUs (AMD EPYC).", "r²SCAN single point (4 atoms, 4,624 k-points): 25 s on 4 vCPUs (AMD EPYC).", "Together these used 10 vCPU-minutes."]}}